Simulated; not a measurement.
{"formula": "BaPdAl", "space_group": "P4/nmm", "property": "orbital make-up of the electronic states", "method": {"name": "r²SCAN+rVV10, with Löwdin's projections of the states", "program": "our DFT code", "known_error": "In our tests on 61 crystals, our DFT code and VASP agreed within 0.05 eV on a centre and 1 point on a share nine times in ten, but another choice of orbitals often changes a share by 10 to 60% of itself, and typically moves a centre by 0.1 eV, or by 0.3 for an early metal's d and 0.7 for a metal's p."}, "notes": ["Our DFT code projects the states on free atoms' orbitals, made orthogonal by Löwdin's method, and our own script averages over energy, so counts and shares are approximate.", "A shell's centre is the mean energy of the middle 80% of its filled states, over all its element's atoms, and its marks are the means around their 10% and 90% points. Its count includes its share of the bonds, so a formally empty shell has one too.", "Energies are from the Fermi level, and states are counted down to −12 eV, or −17 for Ba 5p and Al 3p. A shell may have gaps between its marks, so its centre is a mean and needn't be a level. Weight in a distant band can pull a mark far out, and the centre too.", "Densities of states are of both spins, and are converged to about 5%, except beside narrow peaks and in dips. Those at the Fermi level are averaged over about 0.1 eV, so beside a steep edge they take in its tail.", "The rest of the states lies in shells that aren't named, such as most elements' outer s, or in no orbital, as between the atoms. Most metals' empty p shells aren't projected on, so their neighbours' counts and shares take in part of that weight.", "The empty d shell of Ba is projected on for the shares, and not for the counts.", "The d shell of Ba is wide enough to take in part of the neighbours' states, so its weight at the Fermi level can be too high.", "These states are calculated without spin–orbit coupling, which would split Ba 5p."], "caution": "The crystal's structure or ground state is in some doubt; see the notes after the results.", "structure": {"origin_choice": 2, "cell": {"a": 4.273, "c": 8.974}, "sites": [["Ba", "2c", 0.25, 0.25, 0.3187], ["Pd", "2c", 0.25, 0.25, 0.8473], ["Al", "2a", 0.75, 0.25, 0]], "relaxed_in": "r²SCAN+rVV10", "starting_structure": "a calculated one from the Alexandria database"}, "values": {"filled_shells": {"Ba 5p": {"electrons_per_atom": 6.0, "centre_eV": -14.07, "lower_mark_eV": -14.3, "upper_mark_eV": -13.9}, "Pd 4d": {"electrons_per_atom": 9.4, "centre_eV": -3.56, "lower_mark_eV": -4.6, "upper_mark_eV": -2.7}, "Al 3p": {"electrons_per_atom": 2.2, "centre_eV": -3.08, "lower_mark_eV": -7.0, "upper_mark_eV": -0.3}}, "states_at_the_fermi_level_per_eV_per_atom": 0.62, "mean_states_per_eV_per_atom_in_ranges_from_the_fermi_level": {"−1.5 to 0 eV": 0.48, "−0.3 to 0 eV": 0.6, "0 to 0.3 eV": 0.7, "0 to 1.5 eV": 0.8}, "shares_at_the_fermi_level_percent": {"Ba 5d": 42, "Al 3p": 27, "Pd 4d": 11, "the rest": 20}, "states_at_the_fermi_level_per_eV_per_atom_of_its_element": {"Ba 5d": 0.78, "Pd 4d": 0.2, "Al 3p": 0.5}}, "ground_state": {"method": "r²SCAN+rVV10", "program": "our DFT code", "energy_above_hull_meV_per_atom": 34, "magnetic_order": "none"}, "notes_on_the_results": {"notes": ["Within 1.5 eV of the Fermi level the density of states, per eV and atom and averaged over about 0.1 eV, is highest (1.09) at +1.30 eV. Within 1.5 eV of the Fermi level it is lowest (0.21) at −1.00 eV.", "The remaining notes are on the crystal's structure and ground state.", "Another structure of this formula, one built by analogy with a form of BaPdGa, in space group P2_13, lies 28 meV per atom below the crystal."]}, "run_times": {"this_property": ["Our DFT code, r²SCAN+rVV10 single point with density of states, 2 runs (6 atoms, 256 k-points, 1,800-point k-mesh for the density of states): 9 to 11 s each on 16 vCPUs (AMD EPYC).", "Of these, the runs added for the analysis of the shells (methods run: r²SCAN+rVV10) used 2.4 vCPU-minutes.", "Of these, the runs added for the analysis of the Fermi level (methods run: r²SCAN+rVV10) used 2.9 vCPU-minutes.", "A calculation may also rest on runs that weren't added for it."]}}